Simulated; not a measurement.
{"formula": "C28H40Cl4N2Nb", "space_group": "P1", "property": "relaxed structure and formation energy", "method": {"name": "r²SCAN+rVV10", "program": "dft", "known_error": "On molecular and organic crystals with hydrogen in our tests, none with a Hubbard U, it put 14 formation energies 0.1 eV per atom below their measured enthalpies, and made volumes 5% too small, on average. Its competing phases and elements may have used any of our builds. Put on one zero, their energies agreed within 0.13 meV per atom in nine of ten, but about one magnetic run in fifty ended in another state."}, "notes": ["The hull is built from a list of measured and predicted phases of these elements, in the same method. Most of those were relaxed by a learned potential and then loosely by DFT, which in a few left the potential's cell as it was.", "In our tests the cohesive energies of 22 transition metals missed by 0.4 eV per atom on average, and a compound carries its elements' errors in proportion.", "The formation energy leaves out zero-point energy, which matters with so much hydrogen.", "The cohesive energy is relative to free atoms, and not to free molecules.", "An organic compound can lie far above the hull and still keep, since its bonds change only over high barriers.", "The groups are judged by their atoms' distances, and leave out bonds to metals.", "A label such as N1 counts that element's sites, in the structure's order.", "The formation energy is relative to N₂ molecules, H₂ molecules, bcc Nb, graphite and Cl₂ molecules.", "Our list of phases has no other structure of this formula, so none was compared.", "r²SCAN+rVV10 can choose the wrong magnetic order, or give one to a crystal that really has none."], "caution": "Some of these results are doubtful; see the notes after them.", "structure": {"cell": {"a": 8.777, "b": 8.856, "c": 10.599, "alpha": 83.17, "beta": 71.31, "gamma": 67.44}, "sites": [["N", "1a", -0.0029, 0.0011, 0.0006], ["N", "1a", 0.1949, 0.9383, 0.7593], ["H", "1a", 0.0642, 0.1969, 0.6526], ["H", "1a", 0.0736, 0.1599, 0.155], ["H", "1a", 0.0785, 0.2118, 0.3604], ["H", "1a", 0.1276, 0.4978, 0.2294], ["H", "1a", 0.1144, 0.4383, 0.5427], ["H", "1a", 0.1349, 0.742, 0.0996], ["H", "1a", 0.1577, 0.2653, 0.0135], ["H", "1a", 0.1672, 0.7766, 0.3724], ["H", "1a", 0.2675, 0.8521, 0.2207], ["H", "1a", 0.2794, 0.3207, 0.4069], ["H", "1a", 0.2958, 0.0806, 0.061], ["H", "1a", 0.3112, 0.2994, 0.5651], ["H", "1a", 0.3254, 0.6394, 0.2451], ["H", "1a", 0.3455, 0.2032, 0.7865], ["H", "1a", 0.3692, 0.0618, 0.314], ["H", "1a", 0.3551, 0.4824, 0.6613], ["H", "1a", 0.3873, 0.6715, 0.7995], ["H", "1a", 0.4257, 0.3831, 0.157], ["H", "1a", 0.4669, 0.0273, 0.6829], ["H", "1a", 0.4712, 0.0235, 0.8493], ["H", "1a", 0.493, 0.3802, 0.7608], ["H", "1a", 0.485, 0.4404, 0.9882], ["H", "1a", 0.5165, 0.2331, 0.0301], ["H", "1a", 0.5523, 0.3391, 0.3294], ["H", "1a", 0.5829, 0.4024, 0.5886], ["H", "1a", 0.6033, 0.7925, 0.263], ["H", "1a", 0.6241, 0.5276, 0.191], ["H", "1a", 0.6535, 0.5939, 0.4434], ["H", "1a", 0.6192, 0.1385, 0.5049], ["H", "1a", 0.6619, 0.7154, 0.7486], ["H", "1a", 0.6937, 0.5087, 0.7929], ["H", "1a", 0.683, 0.5655, 0.0185], ["H", "1a", 0.7638, 0.5625, 0.6246], ["H", "1a", 0.794, 0.2718, 0.9685], ["H", "1a", 0.8442, 0.4578, 0.0956], ["H", "1a", 0.8555, 0.8714, 0.4454], ["H", "1a", 0.9056, 0.3286, 0.4926], ["H", "1a", 0.9167, 0.6167, 0.2215], ["H", "1a", 0.9595, 0.1153, 0.4865], ["H", "1a", 0.9715, 0.6152, 0.3688], ["Nb", "1a", 0.9617, 0.879, 0.8492], ["C", "1a", 0.0129, 0.2112, 0.4672], ["C", "1a", 0.0193, 0.6136, 0.26], ["C", "1a", 0.0777, 0.7573, 0.2071], ["C", "1a", 0.1271, 0.0536, 0.9663], ["C", "1a", 0.1381, 0.1853, 0.5473], ["C", "1a", 0.164, 0.1445, 0.0553], ["C", "1a", 0.2157, 0.3183, 0.5138], ["C", "1a", 0.217, 0.7566, 0.2649], ["C", "1a", 0.2379, 0.018, 0.8316], ["C", "1a", 0.2772, 0.0159, 0.5223], ["C", "1a", 0.3052, 0.8995, 0.6231], ["C", "1a", 0.3869, 0.9732, 0.3932], ["C", "1a", 0.3892, 0.0697, 0.7837], ["C", "1a", 0.4425, 0.7478, 0.597], ["C", "1a", 0.4783, 0.4627, 0.6768], ["C", "1a", 0.4849, 0.6252, 0.7046], ["C", "1a", 0.5195, 0.8219, 0.3641], ["C", "1a", 0.5217, 0.3444, 0.0598], ["C", "1a", 0.5469, 0.711, 0.4656], ["C", "1a", 0.6557, 0.2209, 0.3026], ["C", "1a", 0.661, 0.6021, 0.7186], ["C", "1a", 0.6927, 0.1085, 0.4014], ["C", "1a", 0.7029, 0.3155, 0.0663], ["C", "1a", 0.7144, 0.4754, 0.0949], ["C", "1a", 0.7499, 0.1864, 0.1689], ["C", "1a", 0.8258, 0.9585, 0.3677], ["C", "1a", 0.886, 0.0342, 0.1372], ["C", "1a", 0.9262, 0.9185, 0.2359], ["Cl", "1a", 0.0136, 0.7615, 0.6464], ["Cl", "1a", 0.1, 0.6093, 0.9201], ["Cl", "1a", 0.7005, 0.8774, 0.0035], ["Cl", "1a", 0.7912, 0.128, 0.7707]], "relaxed_in": "r²SCAN+rVV10", "before_relaxation": {"source": "a measured one from the Crystallography Open Database", "space_group": "P1", "cell": {"a": 8.924, "b": 8.956, "c": 10.752, "alpha": 83.18, "beta": 71.36, "gamma": 67.66}, "sites": [["N", "1a", 0, 0, 0], ["N", "1a", 0.1954, 0.9391, 0.7602], ["H", "1a", 0.0692, 0.1938, 0.6469], ["H", "1a", 0.0743, 0.1626, 0.1393], ["H", "1a", 0.0746, 0.2098, 0.376], ["H", "1a", 0.1185, 0.5138, 0.2313], ["H", "1a", 0.1223, 0.4247, 0.5508], ["H", "1a", 0.1324, 0.7466, 0.108], ["H", "1a", 0.1668, 0.2451, 0.014], ["H", "1a", 0.1697, 0.7661, 0.3602], ["H", "1a", 0.2527, 0.8481, 0.2297], ["H", "1a", 0.2668, 0.3232, 0.427], ["H", "1a", 0.2736, 0.0782, 0.069], ["H", "1a", 0.2972, 0.2965, 0.5682], ["H", "1a", 0.3149, 0.6556, 0.2412], ["H", "1a", 0.3546, 0.1831, 0.7926], ["H", "1a", 0.3668, 0.0536, 0.3278], ["H", "1a", 0.3787, 0.4896, 0.6449], ["H", "1a", 0.4011, 0.671, 0.7861], ["H", "1a", 0.4426, 0.3834, 0.1446], ["H", "1a", 0.4553, 0.0307, 0.6958], ["H", "1a", 0.4649, 0.0145, 0.8432], ["H", "1a", 0.4746, 0.4016, 0.7512], ["H", "1a", 0.5031, 0.4106, 0.9895], ["H", "1a", 0.5229, 0.233, 0.0465], ["H", "1a", 0.5669, 0.3143, 0.3242], ["H", "1a", 0.5816, 0.4104, 0.6012], ["H", "1a", 0.5855, 0.8061, 0.2801], ["H", "1a", 0.6205, 0.5277, 0.1665], ["H", "1a", 0.6301, 0.6189, 0.445], ["H", "1a", 0.6382, 0.1282, 0.4886], ["H", "1a", 0.6565, 0.7097, 0.7426], ["H", "1a", 0.6881, 0.5241, 0.78], ["H", "1a", 0.7219, 0.5365, 0.015], ["H", "1a", 0.7487, 0.5748, 0.6298], ["H", "1a", 0.7874, 0.2703, 0.9799], ["H", "1a", 0.8232, 0.4456, 0.1176], ["H", "1a", 0.8504, 0.8798, 0.4329], ["H", "1a", 0.922, 0.3219, 0.4905], ["H", "1a", 0.9353, 0.62, 0.2158], ["H", "1a", 0.9615, 0.132, 0.4907], ["H", "1a", 0.9732, 0.6225, 0.3512], ["Nb", "1a", 0.9638, 0.8776, 0.8484], ["C", "1a", 0.012, 0.2153, 0.4697], ["C", "1a", 0.0216, 0.6156, 0.2555], ["C", "1a", 0.0811, 0.7576, 0.2054], ["C", "1a", 0.1278, 0.0513, 0.9667], ["C", "1a", 0.1355, 0.1867, 0.5518], ["C", "1a", 0.1637, 0.1421, 0.0548], ["C", "1a", 0.2125, 0.32, 0.5217], ["C", "1a", 0.2169, 0.7568, 0.2645], ["C", "1a", 0.2373, 0.0158, 0.832], ["C", "1a", 0.2729, 0.0202, 0.5251], ["C", "1a", 0.3042, 0.9026, 0.6237], ["C", "1a", 0.3835, 0.9779, 0.3966], ["C", "1a", 0.3918, 0.0655, 0.7869], ["C", "1a", 0.4419, 0.7534, 0.5967], ["C", "1a", 0.4801, 0.468, 0.6718], ["C", "1a", 0.4885, 0.6295, 0.7003], ["C", "1a", 0.514, 0.8314, 0.3677], ["C", "1a", 0.5273, 0.3368, 0.0615], ["C", "1a", 0.5408, 0.721, 0.4666], ["C", "1a", 0.6599, 0.2149, 0.3008], ["C", "1a", 0.661, 0.6076, 0.7145], ["C", "1a", 0.7005, 0.1026, 0.399], ["C", "1a", 0.7053, 0.311, 0.0679], ["C", "1a", 0.7189, 0.4696, 0.0941], ["C", "1a", 0.7552, 0.1819, 0.1683], ["C", "1a", 0.8292, 0.9569, 0.3658], ["C", "1a", 0.8912, 0.0328, 0.1366], ["C", "1a", 0.9323, 0.9169, 0.2347], ["Cl", "1a", 0.0142, 0.7648, 0.6481], ["Cl", "1a", 0.1091, 0.6133, 0.9171], ["Cl", "1a", 0.7111, 0.87, 0.0025], ["Cl", "1a", 0.7939, 0.1259, 0.7748]]}}, "values": {"formation_energy_eV_per_atom": -0.206, "energy_above_hull_meV_per_atom": 110, "cohesive_energy_eV_per_atom": 4.62, "band_gap_eV": 0.75, "gap_is_direct": false, "least_direct_gap_eV": 1.13, "density_g_per_cm3": 1.47, "volume_Å3_per_atom": 9.61, "magnetic_order": "ferromagnetic", "kind_of_order_is_decided_in_this_method": false, "net_moment_μB_per_formula_unit": 1.0, "covalent_groups_of_non_metals_per_formula_unit": {"C28H40N2": 1}, "dimensions_of_bonding": 0, "is_polar": true, "nearest_neighbours_Å": {"H–C": 1.08, "N–C": 1.32, "C–C": 1.38, "N–Nb": 2.2, "Nb–Cl": 2.34}, "neighbours": {"N1 and N2": "2 C at 1.32 to 1.45 Å (116 to 117° apart) and 1 Nb at 2.20 Å", "H1, H2, H3, H4, H5, H6, H7, H8, H9, H10, H11, H12, H13, H14, H15, H16, H17, H18, H19, H20, H21, H22, H23, H24, H25, H26, H27, H28, H29, H30, H31, H32, H33, H34, H35, H36, H37, H38, H39 and H40": "1 C at 1.08 to 1.10 Å", "Nb": "2 N at 2.20 Å and 4 Cl at 2.34 to 2.38 Å [NbN₂Cl₄ octahedron, angles 72 to 112°]", "C1, C2, C6, C7, C8, C13, C15, C18, C21 and C24": "3 H at 1.09 to 1.10 Å and 1 C at 1.49 to 1.53 Å", "C3, C5, C16 and C23": "1 H at 1.09 Å and 3 C at 1.51 to 1.53 Å", "C4, C9, C11 and C27": "1 N at 1.32 to 1.45 Å and 2 C at 1.40 to 1.49 Å", "C10, C14, C25 and C28": "3 C at 1.39 to 1.51 Å", "C12, C17, C19, C20, C22 and C26": "1 H at 1.08 to 1.09 Å and 2 C at 1.38 to 1.39 Å (C–C–C 120 to 122°)", "Cl1, Cl2, Cl3 and Cl4": "1 Nb at 2.34 to 2.38 Å"}, "lowest_mixture_of_other_formulas": [{"formula": "CH4", "space_group": "I-43m", "share_of_atoms": 0.545, "formation_energy_eV_per_atom": -0.258, "structure_is_from": "the Materials Project"}, {"formula": "C", "share_of_atoms": 0.264}, {"formula": "NH4Cl", "space_group": "P-43m", "share_of_atoms": 0.145, "formation_energy_eV_per_atom": -0.706, "structure_is_from": "the Materials Project"}, {"formula": "Nb3Cl8", "space_group": "P-3m1", "share_of_atoms": 0.04, "formation_energy_eV_per_atom": -1.655, "structure_is_from": "the Materials Project"}, {"formula": "NbN", "space_group": "P-6m2", "share_of_atoms": 0.005, "formation_energy_eV_per_atom": -1.411, "structure_is_from": "the Materials Project"}], "energy_above_that_mixture_meV_per_atom": 110}, "measured": ["Measured at 113 K: a = 8.924 Å, b = 8.956 Å, c = 10.752 Å, α = 83.18°, β = 71.36° and γ = 67.66° (Nishiyama et al., Journal of the American Chemical Society, 2017; COD 4126179). The relaxed volume is 4.3% smaller. In the measured cell, the relaxed fractional coordinates put every atom but H within 0.09 Å of its measured place, and every H within 0.33 Å. A measured place of H is often rough, above all where it was found with X-rays, which hardly see H and put it too near the atom that it is bonded to."], "notes_on_the_results": {"notes": ["DFT reaches this structure both by itself and after a learned potential has taken the relaxation's first steps. No distortion of lower symmetry was looked for, except any that an order of spins or orbitals brings, so the crystal may be unstable against one.", "Another state ties with parallel spins, which are shown by convention.", "The strongest bonds, judged by their lengths, form separate NbC₂₈N₂H₄₀Cl₄ groups, and the shortest contact between those is H–H at 2.22 Å. Between atoms other than H it is C–C at 3.36 Å.", "The magnetic order is undecided, since the lowest states are too close to rank with confidence.", "The band gap runs from the top of the valence bands at the zone-boundary point k = (0, 0, 0.5) in the majority spin to the bottom of the conduction bands at the zone-boundary point k = (0.5, 0.5, 0) in the other. The least direct gap within one spin lies at the zone-boundary point k = (0, 0, 0.5). Here k is in the reciprocal axes of the conventional cell.", "Where a spin is spread over several atoms, as here, the gap in r²SCAN+rVV10 was typically about half of HSE06's in our tests."]}, "run_times": {"relaxation_and_ground_state": ["The learned potential PET-MAD, first guess at the structure, which DFT may not use (75 atoms): 80 s on 4 vCPUs (AMD EPYC).", "r²SCAN+rVV10 single point, 20 runs: from 16 s (75 atoms, 12 k-points, spin-polarised) to 2.5 min (75 atoms, 96 k-points, spin-polarised) on 16 vCPUs, summing to 16 min.", "r²SCAN+rVV10 relaxation, 5 runs (spin-polarised): from 96 s (75 atoms, 18 k-points, 10 steps) to 4.1 min (75 atoms, 36 k-points, 10 steps) on 16 vCPUs, summing to 11 min.", "r²SCAN+rVV10 single point with band energies, 2 runs (75 atoms, 80 k-points, spin-polarised): 96 s (bands at 30 k-points) and 3.0 min (bands at 126 k-points) on 16 vCPUs (AMD EPYC).", "Together these used 8.6 vCPU-hours."]}}